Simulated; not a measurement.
{"formula": "Ti(SO4)2", "space_group": "R3", "property": "refractive index and optical absorption", "method": {"name": "r²SCAN by independent particles, moved to HSE06's gap, without excitons, local fields, phonons or spin–orbit coupling", "program": "dft", "known_error": "In our tests on 54 crystals with direct gaps over 1.2 eV, it missed the refractive index measured below the gap by 3% on average, while Abbe numbers were about a quarter too high, and absorption near the edge was often only half the measured."}, "notes": ["The onsets share the error of HSE06's gap. In our tests on 25 oxides of early transition metals to which it gave 2 to 4 eV, HSE06 missed the measured gap, mostly an edge of absorption, by 0.4 eV on average, and was usually too wide.", "Coordinates of k are in the reciprocal axes of the conventional cell.", "The remaining notes are on the crystal's structure and ground state.", "The gap in r²SCAN is typically 20 to 30% too narrow, by our tests."], "caution": "The crystal's structure or ground state is in some doubt; see the notes after the results.", "values": {"refractive_index_at_long_wavelengths": 1.83, "electronic_permittivity": 3.33, "refractive_index_at_589_nm": 1.89, "birefringence_at_long_wavelengths": 0.004, "birefringence_at_589_nm": 0.003, "abbe_number": 16, "onset_of_direct_absorption_at_1_per_μm_eV": 3.99, "onset_above_band_gap_eV": 0.02, "onset_of_direct_absorption_at_10_per_μm_eV": 4.05, "direct_absorption_at_589_nm_per_μm": 0, "efficiency_of_an_ideal_solar_cell_0.5_μm_thick_by_direct_absorption_percent": 0.0}, "structure": {"cell": {"a": 8.34, "c": 22.113}, "sites": [["Ti", "3a", 0, 0, 0], ["Ti", "3a", 0, 0, 0.2105], ["Ti", "3a", 0, 0, 0.4967], ["S", "9b", 0.0109, 0.2835, 0.1045], ["S", "9b", 0.0491, 0.6706, 0.272], ["O", "9b", 0.0066, 0.1866, 0.4425], ["O", "9b", 0.0214, 0.8193, 0.5482], ["O", "9b", 0.052, 0.2055, 0.1595], ["O", "9b", 0.0753, 0.2178, 0.0513], ["O", "9b", 0.082, 0.5091, 0.4341], ["O", "9b", 0.1571, 0.7031, 0.9234], ["O", "9b", 0.1773, 0.7477, 0.3201], ["O", "9b", 0.1847, 0.7375, 0.6179]], "relaxed_in": "r²SCAN", "starting_structure": "a calculated one from the Materials Project"}, "ground_state": {"method": "r²SCAN", "program": "dft", "energy_above_hull_meV_per_atom": 13, "magnetic_order": "none"}, "notes_on_the_results": {"notes": ["Every transition is moved up by 1.19 eV, which makes the least direct gap 3.99 eV, as in HSE06. The band gap in HSE06 is 3.96 eV, and without phonons nothing is absorbed between the two.", "The transition across r²SCAN's least direct gap, at a point near k = (0.01, 0.09, 0.29), is weak: its Kane energy 2|p|²/m is 0.07 eV, as a mean over polarisations (0.05 across c and 0.12 along c). Several states lie at each end, and the Kane energy is summed over those at one end. No transition at that point up to 3.0 eV higher has a mean Kane energy of 1 eV. But absorption is strong just above that gap, so the transition across the least direct gap doesn't describe the edge.", "Up to 11 eV, the mean ε₂, smoothed, has peaks of 4.8 at 4.6 eV, 1.8 at 6.5 eV and 2.1 at 8.7 eV.", "The remaining notes are on the crystal's structure and ground state.", "The crystal lies 13 meV per atom above another structure of this formula, one from our own calculations in space group P-3."]}, "run_times": {"this_property": ["HSE06 single point with band energies (33 atoms, 25 k-points, bands at 5 k-points): 1.7 min on 16 vCPUs (AMD EPYC).", "r²SCAN single point with independent-particle optics, 2 runs (33 atoms, 50 k-points): 18 s (1 k-point for the optics, 66 empty bands) and 3.2 min (112 empty bands) on 16 vCPUs (AMD EPYC).", "Together these used 84 vCPU-minutes."]}}